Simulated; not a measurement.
{"material": "amorphous In₂Ga₂ZnO₇", "nominal_atomic_percent": {"Ga": 16.67, "In": 16.67, "O": 58.33, "Zn": 8.33}, "how_its_cells_were_made": "The learned potential PET-MAD-S 1.6 cooled 6 melts of about 102 atoms (starting temperature 3100 to 3500 K) at 69 to 77 K/ps, with its pressure corrected to DFT's, to 45% of their starting temperature, and then to 300 K in a few ps. VASP, in r²SCAN+rVV10 without spin, then relaxed each glass's atoms and volume at 0 K. Springs kept the hot anions from pairing. So fast a quench leaves more disorder than a real glass has, and the composition may really crystallise or unmix.", "cell": "Number 6 of 6. One cell's values scatter about the glass's.", "atoms_in_the_cell": {"Ga": 17, "In": 17, "O": 60, "Zn": 9}, "structure": {"method": "A learned potential's quench, last relaxed in r²SCAN+rVV10 by our DFT code.", "cubic_cell_side_angstrom": 10.893, "positions_angstrom": {"Ga": [[8.21, 3.3, 7.24], [7.38, 6.85, 3.68], [2.68, 8.71, 9.28], [7.04, 4.3, 9.66], [1.81, 1.53, 9.47], [7.23, 2.59, 4.4], [4.79, 0.57, 5.42], [2.9, 3.61, 5.37], [9.7, 2.81, 9.96], [9.93, 0.69, 7.51], [4.48, 3.1, 3.23], [6.93, 0.34, 8.0], [0.41, 6.22, 2.56], [9.84, 7.45, 4.96], [5.7, 6.79, 1.19], [4.74, 0.11, 10.65], [1.5, 7.03, 6.44]], "In": [[10.36, 4.3, 4.52], [7.79, 3.98, 1.67], [3.85, 6.46, 3.5], [7.72, 0.35, 0.59], [4.43, 2.51, 8.05], [9.59, 9.29, 2.36], [8.84, 8.52, 7.64], [10.71, 9.49, 10.22], [4.34, 3.54, 0.22], [3.27, 5.34, 8.48], [2.0, 1.07, 1.66], [10.07, 5.67, 8.22], [6.01, 5.36, 6.43], [1.98, 8.86, 1.6], [5.59, 8.12, 8.96], [1.07, 10.67, 4.5], [8.59, 7.06, 0.27]], "O": [[1.58, 10.57, 9.25], [1.14, 3.34, 5.43], [0.7, 1.37, 3.24], [9.04, 2.16, 0.69], [6.49, 0.95, 4.54], [10.74, 1.87, 8.65], [4.01, 2.17, 4.79], [5.82, 6.49, 4.6], [3.43, 4.51, 3.85], [4.28, 9.66, 9.4], [9.82, 4.06, 6.71], [1.08, 2.13, 0.14], [3.72, 7.05, 9.59], [4.48, 5.43, 1.34], [6.51, 0.49, 9.78], [10.73, 4.31, 9.64], [7.67, 8.58, 3.09], [2.12, 6.82, 2.1], [2.65, 9.74, 3.4], [10.52, 7.3, 6.72], [4.67, 7.94, 2.21], [8.2, 8.22, 5.72], [2.11, 8.47, 7.52], [9.54, 7.41, 9.28], [6.55, 7.35, 10.58], [7.26, 6.1, 1.98], [8.8, 9.35, 0.32], [8.4, 5.0, 10.78], [1.42, 5.51, 7.54], [0.45, 6.21, 4.43], [5.8, 10.83, 1.35], [6.39, 3.32, 0.28], [6.87, 9.39, 7.75], [4.04, 4.32, 6.71], [3.84, 1.66, 9.97], [8.86, 3.08, 3.57], [8.08, 2.83, 9.02], [8.27, 1.25, 6.98], [6.25, 3.49, 3.12], [2.89, 7.2, 5.24], [5.22, 9.66, 4.77], [3.25, 10.45, 0.92], [5.14, 4.24, 9.07], [5.34, 7.15, 7.18], [0.1, 4.46, 2.15], [0.24, 0.09, 6.33], [7.62, 5.17, 7.97], [2.36, 2.47, 7.97], [3.63, 2.4, 1.82], [6.9, 3.5, 5.96], [2.59, 4.57, 10.39], [10.66, 8.96, 4.14], [0.4, 10.21, 1.3], [1.46, 8.14, 10.54], [5.37, 0.96, 7.17], [10.16, 7.33, 1.66], [8.56, 0.26, 2.58], [2.98, 10.78, 5.84], [8.82, 5.96, 4.38], [9.55, 10.18, 8.62]], "Zn": [[0.91, 4.1, 0.42], [7.12, 10.28, 3.71], [4.59, 9.87, 2.51], [3.4, 8.98, 5.21], [2.91, 6.3, 0.38], [6.23, 8.39, 5.91], [0.72, 3.34, 7.35], [1.84, 10.45, 7.33], [9.88, 1.7, 2.47]]}}, "density": {"method": "The volume that VASP's r²SCAN+rVV10 gave after the learned potential's quench.", "known_error": "It was 4% from the measured density (root mean square) in 45 oxide glasses and dense films.", "g_per_cm3": 6.02}, "thermal_conductivity": {"method": "Calculated by the harmonic theory of Allen and Feldman, in r²SCAN+rVV10 without spin, by our plane-wave PAW DFT code. That relaxed the cell's atoms again at its volume, to 0.003 eV/Å, and found its force constants by perturbation theory, at 500 eV and Γ. They were interpolated to 4×4×4 wavevectors, with the long-ranged forces of the Born charges. A mode's diffusivity sums its couplings to the others by the heat flux, and we gave that sum's delta function a Gaussian's standard deviation of 0.97 meV, which is four spacings of the lower half of the modes. The modes have Bose–Einstein statistics, and the structure is frozen at every temperature. Anharmonicity, the long free paths of sound waves, any electrons' heat and a film's interfaces are left out.", "known_error": "It usually reads low, and it failed its check on films. For about 55 bulk oxide glasses at room temperature, it gave a median 0.8 of the measured value, and 0.65 to 1.1 for eight in ten. About a quarter of those were measured as diffusivities, which we multiplied by our own heat capacities. For 19 oxide and nitride films the median was 0.8 too, but that range was 0.5 to 1.6, and it predicted the changes between one laboratory's films no better than assuming none. In–Zn and In–Ga–Zn oxides read 0.45 to 0.75, and no oxide of Hf or Zr could be checked. Other temperatures are nearly unchecked, and the cold values can be much lower still, as Si₃N₄'s was at 100 K.", "cautions": ["Some of these results are doubtful; see the notes after them."], "at_300_k_w_per_m_k": 0.764, "along_x_y_and_z_at_300_k_w_per_m_k": [0.802, 0.702, 0.787], "by_temperature_w_per_m_k": {"100 K": 0.45, "150 K": 0.578, "200 K": 0.664, "250 K": 0.723, "300 K": 0.764, "400 K": 0.814, "500 K": 0.841, "600 K": 0.857}, "notes_on_the_results": {"cautions": ["In this cell, some interpolated modes away from Γ are imaginary, and are left out."]}}, "dielectric_response": {"method": "Perturbation theory in r²SCAN+rVV10 by our DFT code, on a shifted 2×2×2 mesh, with the ions' part from the harmonic modes at Γ. One soft mode can dominate that part in a cell.", "known_error": "These weren't themselves checked against measurements. In 356 oxide cells both constants were a median 2% above those of a method in VASP, whose static constant erred by about 25% against measured oxides. That one was 1.6 to 1.8 times too high for five of nine films with much La or Zr, and only 0.4 to 0.6 of the four highest measured constants, those of Nb₂O₅, SrTa₂O₆, LaLuO₃ and a bismuth borate.", "electronic_dielectric_constant": 4.1, "static_dielectric_constant": 16.1, "mean_born_charges_e": {"Ga": 2.93, "In": 3.23, "O": -2.06, "Zn": 2.13}}, "run_times": ["r²SCAN+rVV10 relaxation, perturbation theory with a field and Allen–Feldman sums in our DFT code (103 atoms): 724 s on 16 vCPUs (AMD EPYC)."]}